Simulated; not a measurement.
{"formula": "Ga2GeSe4", "space_group": "Cccm", "property": "refractive index and optical absorption", "method": {"name": "r²SCAN by independent particles, moved to HSE06's gap, without excitons, local fields, phonons or spin–orbit coupling", "program": "dft", "known_error": "In our tests on 54 crystals with direct gaps over 1.2 eV, it missed the refractive index measured below the gap by 3% on average, while Abbe numbers were about a quarter too high, and absorption near the edge was often only half the measured."}, "notes": ["The onsets share the error of HSE06's gap. In our tests on 150 semiconductors to which it gave 1 to 4 eV, HSE06 missed the measured gap by 0.3 eV on average, and was up to about 1 eV too narrow in ionic ones.", "Coordinates of k are in the reciprocal axes of the conventional cell.", "The remaining notes are on the crystal's structure and ground state.", "The gap in r²SCAN is typically 20 to 30% too narrow, by our tests."], "structure": {"cell": {"a": 6.282, "b": 10.39, "c": 10.378}, "sites": [["Ga", "8l", 0.002, 0.2659, 0], ["Ge", "4a", 0, 0, 0.25], ["Se", "8k", 0.25, 0.25, 0.1778], ["Se", "8l", 0.2253, 0.926, 0]], "relaxed_in": "r²SCAN", "starting_structure": "a guess, made by putting other elements into another crystal's structure, and relaxing or resizing it with learned potentials"}, "values": {"refractive_index_at_long_wavelengths": 3.19, "electronic_permittivity": 10.2, "refractive_index_at_589_nm": 3.86, "refractive_index_at_589_nm_by_polarisation": {"along a": 3.6, "along b": 3.93, "along c": 4.05}, "birefringence_at_long_wavelengths": 0.08, "birefringence_at_589_nm": 0.45, "abbe_number": null, "onset_of_direct_absorption_at_1_per_μm_eV": 2.27, "onset_above_band_gap_eV": 0.2, "onset_of_direct_absorption_at_10_per_μm_eV": 2.45, "direct_absorption_at_589_nm_per_μm": 0, "efficiency_of_an_ideal_solar_cell_0.5_μm_thick_by_direct_absorption_percent": 15.4}, "ground_state": {"method": "r²SCAN", "program": "dft", "energy_above_hull_meV_per_atom": 128, "magnetic_order": "none"}, "notes_on_the_results": {"notes": ["Every transition is moved up by 0.44 eV, which makes the least direct gap 2.25 eV, as in HSE06. The band gap in HSE06 is 2.06 eV, and without phonons nothing is absorbed between the two.", "The transition across r²SCAN's least direct gap, at a point near k = (0.29, 1, 0), is allowed: its Kane energy 2|p|²/m is 3.32 eV, as a mean over polarisations (0.00 along a, 0.00 along b and 10 along c). That is summed over the 2 transitions within about 0.03 eV of the lowest.", "Some polarisation reaches 1 per μm at 2.25 eV, and at 2.52 eV all of them do, a spread of 0.27 eV. By axis, it is first reached at 2.52 eV along a, 2.44 eV along b and 2.25 eV along c.", "Up to 9 eV, the mean ε₂, smoothed, has a peak of 17 at 3.6 eV.", "The mean index rises by 1.1021 from 656 to 486 nm, for an Abbe number of 2.6, which doesn't count, since the crystal absorbs at or near those wavelengths.", "Sunlight (AM1.5G) offers 13.2 mA/cm² above the band gap of 2.06 eV, of which a film 500 nm thick on a mirror, with no reflection at its front, absorbs 9.5 by direct transitions. With only the radiative loss of a perfect absorber with that gap, a film's efficiency would be 15.4%."]}, "run_times": {"this_property": ["HSE06 single point with band energies (14 atoms, 32 k-points, bands at 6 k-points): 46 s on 16 vCPUs (AMD EPYC).", "r²SCAN single point with independent-particle optics, 2 runs (14 atoms, 48 k-points): 24 s (1 k-point for the optics, 25 empty bands) and 9.6 min (63 empty bands) on 4 vCPUs (AMD EPYC).", "Together these used 52 vCPU-minutes."]}}